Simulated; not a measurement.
{"formula": "Sr2Pd3In5", "space_group": "Cmc2_1", "property": "Bader charges", "method": {"name": "r²SCAN, with Bader's analysis of the density", "program": "our DFT code", "known_error": "In our tests on over 100 crystals, our DFT code's and VASP's mean charges of an element differed by 0.01 e in the median, and by about 0.3 e at most, in perchlorates, where our DFT code's match a calculation with all the electrons."}, "notes": ["Sites are numbered by element in the order of the structure's list, and are given only where an element's atoms differ by 0.05 e or more.", "A Bader charge is not an oxidation state: in a salt it's usually smaller, and in an alloy it also counts how the atoms share the space.", "Our own script averages the atoms' charges, and gives any maximum of the density on a bond between two like atoms of a non-metal or metalloid to those atoms.", "Electrons between the atoms, as in an electride, count as an atom's unless the density has a maximum there."], "values": {"mean_charges_e": {"Sr": 1.34, "Pd": -1.03, "In": 0.08}, "charges_of_unlike_sites_e": {"Pd1": -1.04, "Pd2": -0.98, "Pd3": -1.08, "In1": 0.04, "In2": 0.14, "In3": 0.03, "In4": 0.22, "In5": -0.02}, "mean_basin_volumes_Å3": {"Sr": 18.7, "Pd": 24.9, "In": 24.2}}, "structure": {"cell": {"a": 4.633, "b": 26.833, "c": 7.502}, "sites": [["Sr", "4a", 0, 0.0241, 0], ["Sr", "4a", 0, 0.3246, 0.0718], ["Pd", "4a", 0, 0.1095, 0.7517], ["Pd", "4a", 0, 0.271, 0.5873], ["Pd", "4a", 0, 0.4495, 0.7894], ["In", "4a", 0, 0.0994, 0.3752], ["In", "4a", 0, 0.2059, 0.8846], ["In", "4a", 0, 0.2106, 0.2803], ["In", "4a", 0, 0.3732, 0.5238], ["In", "4a", 0, 0.4477, 0.1713]], "relaxed_in": "r²SCAN", "starting_structure": "a calculated one from the Alexandria database"}, "ground_state": {"method": "r²SCAN", "program": "our DFT code", "energy_above_hull_meV_per_atom": 45, "magnetic_order": "none"}, "notes_on_the_results": {"notes": ["The remaining notes are on the crystal's structure and ground state.", "Another structure of this formula, one from Alexandria in space group Ibam, lies 12 meV per atom below the crystal."]}, "run_times": {"this_property": ["Our DFT code, r²SCAN single point with Bader charges (20 atoms, 288 k-points): 1.9 min on 16 vCPUs (Intel Xeon)."]}}